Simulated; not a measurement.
{"formula": "ZrS", "space_group": "P4/nmm", "property": "lattice thermal conductivity", "of": {"temperature_K": 600}, "method": {"name": "the phonons' Boltzmann equation with three-phonon, four-phonon and isotope scattering but none by electrons, and wave-like tunnelling between branches, on forces from r²SCAN", "program": "The DFT code, phono3py 4.13 and FourPhonon 1.3, with our own scripts for the force constants", "known_error": "In our test on six metals, against the lattice's part in published calculations that have the electrons' scattering, three came within 15% and three were about 2 to 4 times too high, and four carbides and nitrides that we checked for their high values were 4 to 9 times too high."}, "notes": ["The conductivity is a mean over directions, for the perfect lattice as it is at 0 K, whether or not that survives to this temperature.", "The force constants were fitted to the forces in 96 randomly displaced supercells, without the long-range forces of Born charges, which need a gap.", "In r²SCAN the crystal has no gap, or one of under 0.1 eV. Heat that electrons carry, which is most of a good metal's, is left out, and so is their scattering of phonons. In our test, InAs, InSb and black phosphorus, whose calculated gaps are under 0.1 eV, came within 13% of their measured conductivities. Cu, TiC and θ-TaN came within 15% of the lattice's part in published calculations that have that scattering, but W was 4 times as high. Al was about 2 to 3.5 times as high as published even without it. TiN, HfN, TaC and NbC, which were checked for their high values, were 4 to 9 times as high as published lattice parts.", "The strongest bonds set the cubic forces' share, which says little of a loosely held atom.", "The carriers' medians are weighted by the heat that each mode carries, and that of the free path needn't be the product of the other two. These medians follow whichever modes still carry the heat, so more scattering can raise them.", "The carriers' speed along a direction is only its part that way, and the figures that name no direction are of the mean.", "Branches are counted from the lowest at each wavevector.", "The phonons' mesh has 3,971 wavevectors, and a listed mode's share of the heat is that of all its equivalent wavevectors together. The modes nearest Γ also stand for the longer waves that the mesh misses, so their shares, and those of the lowest frequencies, depend on the mesh. The four-phonon rates are sampled at random, so the lifetime and share of a mode that is scattered mostly that way can be far off.", "Tunnelling between branches is in the conductivity, and is left out of the shares of the heat and of the medians.", "The grains' walls are taken to scatter every phonon. The values by axis within one grain have the bulk crystal's tunnelling.", "The heat capacity and the diffusivity too are the vibrations' alone.", "The supercells' electrons are smeared by 0.2 eV, which weakens any anomaly that comes from the Fermi surface.", "Wavevectors q are in the reciprocal axes of the conventional cell."], "caution": "Some of these results are doubtful; see the notes after them.", "values": {"conductivity_W_per_m_K": 2.4, "conductivity_by_axis_W_per_m_K": {"a": 3.2, "b": 3.2, "c": 0.83}, "isotopically_pure_conductivity_W_per_m_K": 2.4, "conductivity_in_100_nm_grains_W_per_m_K": 2.3, "conductivity_by_axis_within_one_100_nm_grain_W_per_m_K": {"a": 3.0, "b": 3.0, "c": 0.79}, "frequency_below_which_heat_is_carried_in_100_nm_grains_cm-1": {"50%": 95, "90%": 253}, "percent_of_heat_by_the_lowest_three_branches_in_100_nm_grains": 52, "lattice_thermal_diffusivity_mm2_per_s": 1.1, "isochoric_heat_capacity_MJ_per_m3_K": 2.25, "heat_carriers": {"median_free_path_nm": 3.8, "median_speed_km_per_s": 2.8, "median_lifetime_ps": 1.3, "percent_of_heat_capacity_that_carries_half_the_heat": 5.6}, "heat_carriers_along_the_best_direction": {"median_speed_km_per_s": 2.4, "median_lifetime_ps": 1.3, "percent_of_heat_capacity_that_carries_half_the_heat": 3.3}, "heat_carriers_along_the_worst_direction": {"median_speed_km_per_s": 1.5, "median_lifetime_ps": 0.94, "percent_of_heat_capacity_that_carries_half_the_heat": 3.8}, "frequency_below_which_heat_is_carried_cm-1": {"50%": 94, "90%": 247}, "percent_of_heat_by_frequency_cm-1": {"0 to 100": 59, "100 to 150": 27, "150 to 200": 2, "200 to 250": 2, "250 to 300": 7, "over 300": 3}, "percent_of_heat_by_branch": {"1": 15, "2": 20, "3": 16, "4": 14, "5": 21, "6": 2, "7 to 12": 12}, "modes_that_carry_the_most_heat": [{"branch": 5, "at": "q = (2/19, 1/19, 1/11)", "equivalent_wavevectors": 16, "frequency_cm-1": 77, "speed_km_per_s": 6.1, "lifetime_ps": 6.0, "percent_of_heat": 3.0}, {"branch": 5, "at": "q = (2/19, 1/19, 2/11)", "equivalent_wavevectors": 16, "frequency_cm-1": 82, "speed_km_per_s": 5.2, "lifetime_ps": 4.2, "percent_of_heat": 1.4}, {"branch": 5, "at": "q = (3/19, 1/19, 1/11)", "equivalent_wavevectors": 16, "frequency_cm-1": 98, "speed_km_per_s": 5.4, "lifetime_ps": 3.1, "percent_of_heat": 1.1}, {"branch": 5, "at": "q = (1/19, 1/19, 1/11)", "equivalent_wavevectors": 8, "frequency_cm-1": 55, "speed_km_per_s": 5.6, "lifetime_ps": 3.4, "percent_of_heat": 0.9}, {"branch": 5, "at": "q = (2/19, 2/19, 1/11)", "equivalent_wavevectors": 8, "frequency_cm-1": 96, "speed_km_per_s": 5.6, "lifetime_ps": 4.1, "percent_of_heat": 0.8}, {"branch": 5, "at": "q = (1/19, 1/19, 2/11)", "equivalent_wavevectors": 8, "frequency_cm-1": 65, "speed_km_per_s": 4.6, "lifetime_ps": 4.8, "percent_of_heat": 0.7}, {"branch": 5, "at": "q = (3/19, 1/19, 2/11)", "equivalent_wavevectors": 16, "frequency_cm-1": 101, "speed_km_per_s": 4.8, "lifetime_ps": 2.4, "percent_of_heat": 0.7}, {"branch": 5, "at": "q = (3/19, 1/19, 0)", "equivalent_wavevectors": 8, "frequency_cm-1": 97, "speed_km_per_s": 5.6, "lifetime_ps": 3.4, "percent_of_heat": 0.7}], "heat_capacity_weighted_anharmonic_linewidth_percent_of_frequency": 5.3, "cubic_forces_at_classical_thermal_displacements_percent_of_harmonic": 27, "four_phonon_percent_of_heat_carrying_phonons_scattering": 39, "tunnelling_percent_of_conductivity": 7}, "structure": {"origin_choice": 2, "cell": {"a": 3.602, "c": 5.552}, "sites": [["Zr", "2c", 0.25, 0.25, 0.1861], ["S", "2c", 0.25, 0.25, 0.7036]], "relaxed_in": "r²SCAN", "starting_structure": "a calculated one from the Materials Project"}, "ground_state": {"method": "r²SCAN", "program": "dft", "energy_above_hull_meV_per_atom": 197, "magnetic_order": "none"}, "notes_on_the_results": {"notes": ["The conductivity would be 103% higher without four-phonon scattering, and 7% lower in the relaxation-time approximation. The rise without four-phonon scattering is more than those collisions' share suggests, partly since it rests on modes with little other scattering, which are sampled coarsely.", "Tunnelling isn't calculated again for the mean values without four-phonon scattering, with one isotope of each element and in grains, but is held at 0.17 W/(m K).", "By the fitted force constants, the lowest optical mode at Γ is 30 cm⁻¹, moving the atoms mostly perpendicular to c, with 83% of its kinetic energy on Zr and 17% on S; and the lowest mode of the waves that double the cell, at Z, is 39 cm⁻¹, moving the atoms mostly perpendicular to c, with 77% of its kinetic energy on Zr and 23% on S. Under 40 cm⁻¹ the fit can be off by tens of cm⁻¹, and can hide a weak instability.", "At 600 K its phonons are strongly damped. Heat then also shifts their frequencies, which is left out, and can change the value by a third or more.", "A separate calculation of its harmonic spectrum, by frozen waves, found no imaginary mode at its own wavevectors.", "The remaining notes are on the crystal's structure and ground state.", "The crystal lies 197 meV per atom above another structure of this formula, one built by analogy with a form of HfS, in space group P-6m2."]}, "run_times": {"this_property": ["Drawing of randomly displaced supercells: 1 s on 4 vCPUs (Intel Xeon).", "r²SCAN single point, 90 runs: from 8 s (20 atoms, 50 k-points) to 35 s (32 atoms, 100 k-points) on 16 vCPUs (AMD EPYC), summing to 21 min.", "r²SCAN single point, 10 runs (16 atoms): from 14 s (48 k-points) to 21 s (60 k-points) on 4 vCPUs (AMD EPYC), summing to 3.0 min.", "phono3py and FourPhonon, phonon Boltzmann transport with three-phonon scattering and randomly sampled four-phonon processes, after a fit of force constants to given forces (4 atoms, 3,971 three-phonon q-points): 3.5 min on 16 vCPUs (Intel Xeon).", "Together these used 6.6 vCPU-hours."]}}